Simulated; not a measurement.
{"formula": "LiCo(CO3)(PO4)", "space_group": "P2_1", "property": "orbital make-up of the electronic states", "method": {"name": "r²SCAN+U (U = 2.3 eV on Co), with Löwdin's projections of the states", "program": "our DFT code", "known_error": "In our tests on eleven compounds of Cr to Ni, VASP's U, which acts on other orbitals than our DFT code's, gave the d states 1 to 9 points more of the valence edge, in one made the lowest empty state another band's, and moved the d states' centre up by up to 0.4 eV and the anion's p down by up to 0.6 in the five where those were compared, while another choice of orbitals often changes a share by 10 to 60% of itself."}, "notes": ["Our DFT code projects the states on free atoms' orbitals, made orthogonal by Löwdin's method, and our own script averages over energy, so counts and shares are approximate.", "A shell's centre is the mean energy of the middle 80% of its filled states, over all its element's atoms, and its marks are the means around their 10% and 90% points. Its count includes its share of the bonds, so a formally empty shell has one too.", "What a shell has below the lowest energy that is counted, as in the 2s bands of N, O and F, is left out, so its count can be short.", "Energies are from the valence-band top, and states are counted down to −12 eV. A shell may have gaps between its marks, so its centre is a mean and needn't be a level. Weight in a distant band can pull a mark far out, and the centre too.", "The U lowers the filled states of the shell that it acts on and raises the empty ones, so these figures depend on its size.", "The shares of the highest filled and the lowest empty state are means over any states that are degenerate with them. Those within 0.3 eV can differ, since a flatter band nearby can outweigh that state.", "The rest of the states lies in shells that aren't named, such as most elements' outer s, or in no orbital, as between the atoms. Most metals' empty p shells aren't projected on, so their neighbours' counts and shares take in part of that weight.", "The remaining notes are on the crystal's structure and ground state.", "In our tests on oxides, the gap in r²SCAN with a U missed measured ones by 0.5 eV on average, and was about as often too wide as too narrow.", "r²SCAN+U can choose the wrong magnetic order, or give one to a crystal that really has none."], "caution": "The crystal's structure or ground state is in some doubt; see the notes after the results.", "structure": {"cell": {"a": 4.917, "b": 6.012, "c": 8.452, "beta": 93.79}, "sites": [["Li", "2a", 0.2216, 0, 0.276], ["Co", "2a", 0.2069, 0.2502, 0.8325], ["C", "2a", 0.2806, 0.2496, 0.5643], ["P", "2a", 0.2814, 0.7553, 0.9269], ["O", "2a", 0.0412, 0.2547, 0.623], ["O", "2a", 0.1407, 0.7651, 0.0824], ["O", "2a", 0.1815, 0.5593, 0.8201], ["O", "2a", 0.2067, 0.9507, 0.8141], ["O", "2a", 0.3277, 0.2261, 0.4259], ["O", "2a", 0.4089, 0.2401, 0.035], ["O", "2a", 0.4692, 0.2661, 0.683]], "relaxed_in": "r²SCAN+U (U = 2.3 eV on Co)", "starting_structure": "a calculated one from the Materials Project"}, "values": {"filled_shells": {"Co 3d": {"electrons_per_atom": 6.9, "centre_eV": -3.47, "lower_mark_eV": -6.4, "upper_mark_eV": -1.0}, "C 2p": {"electrons_per_atom": 1.4, "centre_eV": -5.56, "lower_mark_eV": -6.7, "upper_mark_eV": -3.5}, "P 3p": {"electrons_per_atom": 1.0, "centre_eV": -5.18, "lower_mark_eV": -6.7, "upper_mark_eV": -2.3}, "O 2p": {"electrons_per_atom": 4.8, "centre_eV": -3.03, "lower_mark_eV": -6.9, "upper_mark_eV": -0.6}}, "shares_within_0.3_eV_of_the_valence_band_top_percent": {"O 2p": 94, "Co 3d": 5, "the rest": 1}, "shares_within_0.3_eV_of_the_conduction_band_bottom_percent": {"Co 3d": 61, "O 2p": 33, "P 3p": 1, "the rest": 4}, "shares_of_the_highest_filled_state_percent": {"O 2p": 97, "Co 3d": 3, "the rest": 1}, "shares_of_the_lowest_empty_state_percent": {"Co 3d": 58, "O 2p": 30, "P 3p": 3, "the rest": 9}}, "ground_state": {"method": "r²SCAN+U", "program": "our DFT code", "energy_above_hull_meV_per_atom": 109, "magnetic_order": "antiferromagnetic"}, "notes_on_the_results": {"notes": ["The remaining notes are on the crystal's structure and ground state.", "The electrons with a U may settle in several states, and this is the lowest that a search found in this cell."]}, "run_times": {"this_property": ["Our DFT code, r²SCAN+U single point with density of states (44 atoms, 45 k-points, 420-point k-mesh for the density of states, spin-polarised): 6.8 min on 16 vCPUs (AMD EPYC)."]}}